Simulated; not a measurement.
{"formula": "ZnCr2O4", "space_group": "Fd-3m", "property": "Bader charges", "method": {"name": "r²SCAN+U (U = 1 eV on Cr), with Bader's analysis of the density", "program": "our DFT code", "known_error": "In our tests on over 100 crystals, our DFT code's and VASP's mean charges of an element differed by 0.01 e in the median, and by about 0.3 e at most, in perchlorates, where our DFT code's match a calculation with all the electrons."}, "notes": ["A Bader charge is not an oxidation state: in a salt it's usually smaller, and in an alloy it also counts how the atoms share the space.", "Our own script averages the atoms' charges, and gives any maximum of the density on a bond between two like atoms of a non-metal or metalloid to those atoms.", "The remaining notes are on the crystal's structure and ground state.", "In our tests on oxides, the gap in r²SCAN with a U missed measured ones by 0.5 eV on average, and was about as often too wide as too narrow.", "r²SCAN+U can choose the wrong magnetic order, or give one to a crystal that really has none."], "caution": "The crystal's structure or ground state is in some doubt; see the notes after the results.", "values": {"mean_charges_e": {"Zn": 1.35, "Cr": 1.85, "O": -1.26}, "mean_basin_volumes_Å3": {"Zn": 10.6, "Cr": 7.6, "O": 11.6}}, "structure": {"origin_choice": 2, "cell": {"a": 8.33}, "sites": [["Zn", "8a", 0.125, 0.125, 0.125], ["Cr", "16d", 0.5, 0.5, 0.5], ["O", "32e", 0.2611, 0.2611, 0.2611]], "relaxed_in": "r²SCAN+U (U = 1 eV on Cr)", "starting_structure": "a measured one from the Crystallography Open Database"}, "ground_state": {"method": "r²SCAN+U", "program": "our DFT code", "energy_above_hull_meV_per_atom": 0, "magnetic_order": "antiferromagnetic"}, "notes_on_the_results": {"notes": ["The remaining notes are on the crystal's structure and ground state.", "In its magnetic order, a distortion strains the crystal by up to 0.2%, which is averaged out in the structure that is given."]}, "run_times": {"this_property": ["Our DFT code, r²SCAN+U single point with Bader charges (28 atoms, 150 k-points, spin-polarised): 36 s on 16 vCPUs (AMD EPYC)."]}}